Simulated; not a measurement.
{"formula": "Lu2GeO5", "space_group": "P2_1/c", "property": "vacancy", "of": {"defect": "Lu vacancy", "charge": 0}, "method": {"name": "r²SCAN supercell, relaxed in a fixed cell", "program": "dft", "known_error": "In 25 pure metals the vacancy's energy was 0.3 eV from the measured one on average and up to 1.1 eV off, and five vacancies other than O's in compounds with a gap were 0.2 to 1.1 eV too low; no alloy or metallic compound was checked, and of magnetic compounds only two oxides, whose O vacancies were 0.3 and 0.9 eV too high."}, "notes": ["Only the neutral defect was calculated, though in a crystal with a gap a charged one may cost less.", "An element's sites are numbered in the order in which the structure lists them.", "The remaining notes are on the crystal's structure and ground state.", "The gap in r²SCAN is typically 20 to 30% too narrow, by our tests."], "structure": {"cell": {"a": 9.167, "b": 6.793, "c": 6.652, "beta": 98.05}, "sites": [["Lu", "4e", 0.0324, 0.1193, 0.2262], ["Lu", "4e", 0.3478, 0.1433, 0.9744], ["Ge", "4e", 0.3002, 0.6039, -0.0203], ["O", "4e", 0.1073, 0.648, 0.969], ["O", "4e", 0.1049, 0.1196, 0.9115], ["O", "4e", 0.281, 0.0672, 0.2734], ["O", "4e", 0.3632, 0.0744, 0.6583], ["O", "4e", 0.404, 0.6835, 0.4853]], "relaxed_in": "r²SCAN", "starting_structure": "a calculated one from the Open Quantum Materials Database"}, "values": {"formation_energy_with_its_atom_put_in_its_element_eV": null, "element_as": null, "change_of_net_moment_muB": null}, "ground_state": {"method": "r²SCAN", "program": "dft", "energy_above_hull_meV_per_atom": 13, "magnetic_order": "none"}, "notes_on_the_results": {"notes": ["Its energy isn't settled. Of the 87 atoms over 5.2 Å away, it moves 1 by more than the 0.5 Å that is allowed. The largest such move is O's 0.52 Å, so the supercell may be too small for it, or the crystal unstable. In a supercell of 128 atoms that repeats every 12.5 Å, the calculation gave 13.59 eV for the vacancy on Lu1, against hcp Lu (space group P6_3/mmc, ferromagnetic in r²SCAN, unlike the real metal; the moments lower that metal by about 25 meV per Lu atom). The cell's net moment changed by 1.00 μB. A lone vacancy's energy in this crystal may be very different, so nothing here counts as a value. A learned potential (PET-OMat) gave DFT its first guess. Eight further starting structures for DFT, on one of the sites, had a new bond between two of the vacancy's anions, or one anion moved into the empty site. One of the second kind gave the lowest form. Such a starting structure might lower another site too."]}, "run_times": {"this_property": ["The learned potential PET-OMat, relaxations of a supercell with a vacancy (127 atoms, 2 defect positions): 2.9 min on 16 vCPUs (AMD EPYC).", "r²SCAN relaxation in a fixed cell, 21 runs (4 k-points): from 89 s (127 atoms, 6 steps) to 14 min (127 atoms, spin-polarised, 29 steps) on 16 vCPUs (Intel Xeon), summing to 1.9 h.", "r²SCAN single point, 25 runs: from 21 s (32 atoms, 48 k-points) to 5.1 min (127 atoms, 12 k-points, spin-polarised) on 16 vCPUs (Intel Xeon), summing to 57 min.", "r²SCAN single point (32 atoms, 16 k-points): 20 s on 4 vCPUs (AMD EPYC).", "Together these used 46 vCPU-hours.", "Its runs, timed or not, include those on the perfect crystal, but not any shared ones behind its element's energy."]}}